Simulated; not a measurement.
{"formula": "SrYAgSn", "space_group": "F-43m", "property": "Bader charges", "method": {"name": "r²SCAN, with Bader's analysis of the density", "program": "our DFT code", "known_error": "In our tests on over 100 crystals, our DFT code's and VASP's mean charges of an element differed by 0.01 e in the median, and by about 0.3 e at most, in perchlorates, where our DFT code's match a calculation with all the electrons."}, "notes": ["A Bader charge is not an oxidation state: in a salt it's usually smaller, and in an alloy it also counts how the atoms share the space.", "Our own script averages the atoms' charges, and gives any maximum of the density on a bond between two like atoms of a non-metal or metalloid to those atoms.", "Electrons between the atoms, as in an electride, count as an atom's unless the density has a maximum there.", "The values leave out spin–orbit coupling."], "values": {"mean_charges_e": {"Sr": 1.29, "Y": 1.56, "Ag": -1.09, "Sn": -1.77}, "mean_basin_volumes_Å3": {"Sr": 19.2, "Y": 19.3, "Ag": 31.7, "Sn": 41.3}}, "structure": {"cell": {"a": 7.639}, "sites": [["Sr", "4a", 0, 0, 0], ["Y", "4b", 0.5, 0.5, 0.5], ["Ag", "4c", 0.25, 0.25, 0.25], ["Sn", "4d", 0.75, 0.75, 0.75]], "relaxed_in": "r²SCAN", "starting_structure": "a calculated one from the Alexandria database"}, "ground_state": {"method": "r²SCAN", "program": "our DFT code", "energy_above_hull_meV_per_atom": 117, "magnetic_order": "none"}, "run_times": {"this_property": ["Our DFT code, r²SCAN single point with Bader charges (4 atoms, 12×12×12 k-mesh): 14 s on 4 vCPUs (AMD EPYC)."]}}